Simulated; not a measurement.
{"property": "migration barrier of a dopant or an impurity", "host": "MoS2", "host_structure": "bulk 2H", "guest": "P", "defect": "interstitial P", "charge": 1, "unpaired_electrons": 0, "choice_of_charge": "A rough first look in r²SCAN tried the charges +3, +1, 0 and −1. This one was taken as the lowest of those over part of the gap. It needn't be the stable one at a given Fermi level.", "definition": "The highest point of the lowest path that was found on which the guest can travel without end in at least one direction, counted from the defect's lowest form (a form is a relaxed local minimum), at a fixed charge and spin. As for diffusion in equilibrium, the path needn't pass through that form, though a guest that starts there has to get out of it first. The guest may take a host atom's site while that atom stays beside it (within 3.3 Å for the lowest form, unless the path has a lower one, and about 4.7 Å on the way, or 0.3 Å more in the larger cell). It leaves out the energy to form the defect, and any trapping at others.", "method": "Plane-wave PAW DFT in our DFT code, on the host's measured lattice (Physical Review B 65, 092105, 2002), with the supercell fixed and all atoms free, but for one far atom in each layer, whose two coordinates along the layer were fixed to keep the layers in register. Forms were relaxed from many starts and joined by climbing-image elastic bands, in r²SCAN at 420 eV, in 72 sites with one mean-value k-point. The search then went on from its low forms and hops in 192 sites with one mean-value k-point. In all it took 175 relaxations and 121 bands in r²SCAN. r²SCAN's barrier is from single points on the deciding structures, at 520 eV with 2×2×2 k-points. HSE06's adds to each of those the change from r²SCAN to HSE06 in the 72-site cell, where both relaxed the forms and the bands. HSE06 had no search of its own. The barrier has no spin polarisation. Single points at 420 eV, with the searches' k-points, then tested the lowest form and the highest saddle against r²SCAN's triplet and, if that lay under 2.5 eV above, against a start with opposite spins. Warnings about magnetism can come from those. A charged cell has a uniform background, and no correction, which would nearly cancel in a barrier. There is no zero-point, thermal, spin–orbit or added dispersion term.", "known_errors": "Against measured barriers of interstitials, r²SCAN missed 13 in covalent semiconductors, mostly silicon, by 0.11 eV on average (at worst 0.75 too low); 5 of H, Li and He in TiO₂, SnO₂ and In₂O₃ by 0.42 eV on average (at worst 1.15 too low); and 10 loosely measured ones, most in nitrides, by 0.43 eV on average (at worst 1.15 too low). HSE06 did about as well. None was of a halogen or in HfO₂, ZrO₂ or Al₂O₃, and a measured barrier can include trapping or be along a harder direction. The search can miss a lower form or path. A second one, with other random starts and twice the effort, moved 3 of 97 barriers by over 0.1 eV. VASP, on the same structures, came within 0.02 eV of 18 r²SCAN barriers of closed-shell defects in hosts with a gap, on average, and 0.11 at worst.", "doubts": ["Some of these results are doubtful; see the notes after them."], "migration_barrier_eV": {"r2SCAN": null, "HSE06": null}, "why_null": {"r2SCAN": "At the lowest form, r²SCAN has a spin-polarised state 0.05 eV lower, in which holes have spread into the host's valence band, so the defect doesn't hold this charge there.", "HSE06": "At the lowest form, r²SCAN has a spin-polarised state 0.05 eV lower, in which holes have spread into the host's valence band, so the defect doesn't hold this charge there."}, "path": {"about": "Structures and energies here are r²SCAN's as relaxed, before the final single points, and energies count from form A. A letter stands for all of a form's copies by symmetry, and a hop may be taken either way. Up to five of the lowest forms are listed, with those on the path. Other atoms than those named may lie well off their sites. A hop's end can differ from its form's energy, since with few k-points the copies do, and since nearly alike structures count as one form.", "forms": {"A": {"r2SCAN_energy_eV": 0.0, "is": "P 0.5 Å from a site of S, with a displaced S atom 1.9 Å from it. Nearest to the guest are 1 S at 1.90 Å and 3 Mo at 2.32 to 2.35 Å."}, "B": {"r2SCAN_energy_eV": 0.24, "is": "P between the sites. Nearest to the guest are 1 S at 2.00 Å, 1 S at 2.37 Å and 1 Mo at 2.45 Å."}, "C": {"r2SCAN_energy_eV": 0.25, "is": "P 0.6 Å from a site of S, with a displaced S atom 1.9 Å from it. Nearest to the guest are 1 S at 1.92 Å and 2 Mo at 2.28 Å."}, "D": {"r2SCAN_energy_eV": 0.39, "is": "P between the sites. Nearest to the guest are 4 S at 2.30 to 2.35 Å and 2 S at 2.60 Å."}, "E": {"r2SCAN_energy_eV": 0.42, "is": "P on a site of S, with a displaced S atom 2.1 Å from it. Nearest to the guest are 1 S at 2.10 Å and 3 Mo at 2.38 to 2.43 Å."}, "F": {"r2SCAN_energy_eV": 0.47, "is": "P between the sites. Nearest to the guest are 3 S at 2.12 to 2.26 Å."}}, "hops": [{"hop": 1, "between": ["F", "D"], "largest_moves": "P by 1.1 Å", "r2SCAN_energies_along_it_eV": [0.49, 0.48, 0.6, 0.41, 0.48]}, {"hop": 2, "between": ["F", "F"], "largest_moves": "P by 1.1 Å", "r2SCAN_energies_along_it_eV": [0.47, 0.48, 0.65, 0.48, 0.48], "is_the_highest": true}], "a_sequence_of_hops_that_repeats": [1, 2, 1], "at_the_highest_saddle": "Nearest to the guest are 2 S at 2.13 to 2.16 Å and 2 S at 2.62 Å.", "r2SCAN_top_of_the_lowest_path_found_that_passes_through_A_as_relaxed_eV": 1.23}, "r2SCAN_as_relaxed_by_sites_in_the_supercell_eV": {"72": 0.41, "192": 0.65, "72, for the larger cell's form and saddle": 0.4}, "structures": {"about": "The cells are the host's measured ones. The atoms are those within 4.5 Å of the guest, in Å from it, as r²SCAN relaxed them. The saddle needn't lie beside the lowest form.", "space_group": "P6_3/mmc (194)", "conventional_cell_ang": [[3.169, 0.0, 0.0], [-1.585, 2.744, 0.0], [0.0, 0.0, 12.324]], "supercell_ang": [[12.676, 0.0, 0.0], [-6.338, 10.978, 0.0], [0.0, 0.0, 24.648]], "lowest_form": ["P 0.00 0.00 0.00", "S -0.19 -0.09 1.89", "Mo 1.64 0.95 -1.34", "Mo -0.02 -1.92 -1.35", "Mo -1.67 0.94 -1.36", "S -0.01 -0.01 -2.86", "S 1.56 2.69 0.32", "S 3.12 0.01 0.32", "S -1.59 2.69 0.30", "S 1.54 -2.73 0.31", "S -3.14 0.01 0.30", "S -1.56 -2.73 0.30", "Mo -0.01 3.66 -1.21", "Mo 3.16 -1.84 -1.21", "Mo -3.18 -1.84 -1.23", "S 1.61 0.92 3.79", "S 0.01 -1.87 3.81", "S -1.61 0.94 3.81", "S 3.23 -0.04 -2.80", "S 1.59 2.82 -2.80", "S 1.64 -2.80 -2.81", "S -1.61 2.82 -2.81", "S -1.66 -2.81 -2.82", "S -3.26 -0.04 -2.82"], "highest_saddle": ["P 0.00 0.00 0.00", "S -0.59 -0.33 -2.02", "S 1.24 0.72 1.61", "S -0.49 -2.11 1.46", "S -2.08 0.64 1.47", "Mo -0.45 -0.26 3.04", "S 2.64 -0.28 -1.78", "S 1.07 2.45 -1.78", "Mo 1.09 0.64 -3.37", "S 1.05 -3.01 -1.80", "S -2.10 2.43 -1.80", "S 2.71 -2.07 1.46", "S -0.45 3.39 1.46", "Mo -0.52 -2.18 -3.43", "S -2.09 -3.03 -1.80", "Mo -2.16 0.66 -3.43", "S -3.68 -0.28 -1.80", "Mo 1.13 2.54 3.08", "Mo 2.76 -0.28 3.08", "Mo 1.12 -3.00 3.00", "Mo -2.04 2.48 3.00", "S -3.65 -2.10 1.45"]}, "notes_on_the_results": {"doubts": ["r²SCAN's barrier changed by +0.26 eV from the smaller supercell to the larger, so it may not be converged in the cell's size. The larger has twice as many layers but is only 15% wider, so the guest is hardly more dilute along them.", "At the lowest form the closed shell isn't the lowest electronic state. With opposite spins free to part, and no net moment, a single point is lower in r²SCAN by 0.05 eV; in HSE06, on r²SCAN's structure in the smaller cell, by 0.11 eV. In r²SCAN a state with two unpaired electrons is 0.05 eV lower than the closed shell. The barrier as calculated is the closed shell's, and so may be too low."]}, "warnings_in_any_run_including_those_set_aside": {"cutoff_below_recommended": "The cutoff of 420 eV is below the recommended 500 eV.", "lost_moment": "An atom or the cell lost its initial magnetic moment.", "changed_spin": "The magnetic moment of an atom or the cell changed by 0.1 Bohr magnetons between two SCF runs.", "changed_orbitals": "An atom's p, d or f electrons moved to other orbitals or atoms between two SCF runs.", "neb_end_point": "The last end point has a residual force of 0.0886 eV/Å, so the barrier from this end point is underestimated.", "neb_electronic_states": "The barrier may be based on energies from two different electronic states.", "gap_may_close": "The band gap may be spurious or overestimated because this calculation uses exact exchange with too few k-points."}, "run_times": ["a first look at one charge, with several r²SCAN relaxations side by side, in our DFT code (73 atoms): 284 s on 16 vCPUs (AMD EPYC).", "a stretch of the search, which is many r²SCAN relaxations and elastic bands, in our DFT code, 5 runs (73 to 193 atoms): 764 to 6,753 s each on 16 vCPUs (AMD EPYC).", "r²SCAN single point, in our DFT code, 2 runs (73 atoms): 17 to 19 s each on 16 vCPUs (AMD EPYC).", "r²SCAN single point, at the higher cutoff and on the finer mesh, in our DFT code, 4 runs (193 atoms): 238 to 406 s each on 16 vCPUs (AMD EPYC).", "relaxations in r²SCAN and then in HSE06, in our DFT code (73 atoms): 184 s on 16 vCPUs (AMD EPYC).", "elastic bands in r²SCAN and then in HSE06, with their ends' relaxations, in our DFT code, 3 runs (73 atoms): 536 to 746 s each on 16 vCPUs (AMD EPYC).", "HSE06 single point, in our DFT code (73 atoms): 79 s on 16 vCPUs (AMD EPYC).", "r²SCAN single points that test a closed shell against spin-polarised states, in our DFT code (193 atoms): 798 s on 16 vCPUs (AMD EPYC).", "r²SCAN and HSE06 single points that test a closed shell against spin-polarised states, in our DFT code, 2 runs (73 atoms): 444 to 520 s each on 16 vCPUs (AMD EPYC)."]}